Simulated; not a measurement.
{"formula": "LaOs2", "space_group": "P6_3/mmc", "property": "relaxed structure and ground state", "method": {"name": "RPBE", "program": "dft", "in_general": "The crystal is relaxed with density functional theory in a plane-wave PAW code, using RPBE, a GGA functional, with spin. DFT starts from a learned potential's guess (PET-MAD or PET-OMat) where that lies near the starting structure, and from the starting structure too where the guess goes far. A few collinear magnetic orders are tried wherever a moment survives, and the relaxation keeps the starting symmetry unless such an order lowers it. All this is at 0 K, for perfectly ordered crystals, without zero-point energy, spin–orbit coupling, a Hubbard U or long-range dispersion forces."}, "structure": {"cell": {"a": 5.406, "c": 9.337}, "sites": [["La", "4f", "1/3", "2/3", 0.0652], ["Os", "2a", 0, 0, 0], ["Os", "6h", 0.831, 0.662, 0.25]], "relaxed_in": "RPBE", "starting_structure": "a calculated one from the Materials Project", "before_relaxation": {"space_group": "P6_3/mmc", "cell": {"a": 5.346, "c": 9.327}, "sites": [["La", "4f", "1/3", "2/3", 0.0651], ["Os", "2a", 0, 0, 0], ["Os", "6h", 0.8308, 0.6616, 0.25]]}}, "values": {"volume_Å3_per_atom": 19.7, "density_g_per_cm3": 14.6, "formation_energy_eV_per_atom": -0.036, "band_gap_eV": 0.0, "magnetic_order": "none"}, "notes_on_the_results": {"notes": ["Relaxed LaOs₂: space group P6_3/mmc, 12 atoms in the primitive cell, 19.70 Å³ per atom, 14.60 g/cm³", "Neighbours: La has 12 Os (3 at 3.18, 6 at 3.21 and 3 at 3.32 Å) and 4 La (3 at 3.35 and 1 at 3.45 Å). Os1 has 6 Os at 2.82 Å and 6 La at 3.18 Å [icosahedron]. Os2 has 6 Os (2 at 2.66, 2 at 2.74 and 2 at 2.82 Å) and 6 La (4 at 3.21 and 2 at 3.32 Å) [icosahedron].", "Formation energy: −0.036 eV per atom, from double hcp La (space group P6_3/mmc) and hcp Os (space group P6_3/mmc).", "Magnetism: no moments. No lower state came from starting with parallel or opposed spins.", "Band gap (RPBE): none, so it is a metal. The density of states at the Fermi level, averaged over about 0.1 eV, is 1.08 per eV per atom."]}, "run_times": {"this_calculation": ["RPBE single point, 15 runs (12 atoms): from 7 s (192 k-points, light settings) to 51 s (196 k-points, spin-polarised, light settings) on 4 vCPUs, summing to 5.3 min.", "RPBE single point, 4 runs (spin-polarised, light settings): from 13 s (24 atoms, 96 k-points) to 27 s (12 atoms, 196 k-points) on 16 vCPUs, summing to 77 s.", "RPBE relaxation (12 atoms, 245 k-points, 7 steps): 41 s on 4 vCPUs (Intel Xeon).", "RPBE relaxation (12 atoms, 486 k-points, 4 steps): 11 s on 16 vCPUs (AMD EPYC).", "RPBE single point with band energies (12 atoms, 320 k-points, bands at 90 k-points): 34 s on 4 vCPUs (Intel Xeon).", "Together these used 50 vCPU-minutes."]}}